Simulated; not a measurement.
{"material": "amorphous SiO₂/largely crystalline HfO₂ with an oxide layer of Ga", "family": "dipole layers between amorphous silica and largely crystalline hafnia", "design": {"dopant": "Ga", "codopant": null, "share": 50}, "added_cations_1e14_per_cm2": {"Ga": 7.26}, "method": "Learned potentials made this structure. NEP89 quenched the two films, and PET-MAD relaxed them, and then, with every mass set to 25 u, melted the middle of the stack at 5000 K, held it at 3200 K for 4.5 ps, cooled it to 1400 K in 9 ps and then to 100 K, and relaxed it. r²SCAN at 500 eV (PAW, Γ point, dipole correction) then relaxed it for up to 12 steps, towards 0.12 eV/Å. Atoms tagged 0 stayed where the potentials put them, and those tagged 2 moved as one body. The undoped stacks' and crystalline oxides' values were calculated beforehand in the DFT code, with the same PAW files. A threshold shift is the vacuum step of a blank, which is the same stack with a layer of HfO₂, less this stack's.", "check_against_measurements": "This method missed its check: for six elements, differences between mean shifts were 0.32 V off, where 0.25 was allowed and predicting no change gives 0.44. That supports a large change's direction, and not its size. The other quantities are unchecked. No measured shift was compared for Ga.", "limits": "There is no silicon channel, gate metal or fixed charge, and the layer was put at the interface by hand. The potentials have no explicit long-range electrostatics. PET-MAD's energies favour large dipoles more than r²SCAN's do, so it probably exaggerates differences between layers. The slab's free faces can set its gap. The melt's height is fixed by an assumed volume for each oxide, which the added thickness mostly repeats.", "note": "This is one small glass. Its step scatters from glass to glass by 0.6 to 1.2 V, depending on the layer, so only the mean of many is a prediction. A state's shares are as the DFT code divides it among the atoms, and another division would give other shares.", "zero_of_the_shifts": "The blank only adds HfO₂ to HfO₂, which should shift nothing, yet its vacuum step lies 0.26 ± 0.05 V from that of the stack with no layer, for an unknown cause. So the zero of these shifts is unsure by about that much, and those from the blank were mostly more negative than the measured ones.", "threshold_shift_of_all_cells_V": {"mean": 0.137, "standard_error": 0.067, "cells": 128, "mean_from_the_stack_with_no_layer": 0.402}, "r2SCAN": {"vacuum_step_hafnia_less_silica_eV": -1.006, "slab_gap_eV": 3.916, "highest_filled_state_shares": {"O": 0.94, "Si": 0.0, "Hf": 0.01, "Ga": 0.04}, "lowest_empty_state_shares": {"O": 0.59, "Si": 0.05, "Hf": 0.07, "Ga": 0.29}, "threshold_shift_V": -0.389, "largest_force_left_eV_per_angstrom": 0.111, "dopants": {"Ga": {"effective_coordination_number": 4.03, "oxygen_bond_angstrom": 1.861, "share_of_its_oxygens_on_Si": 0.26, "share_of_its_oxygens_on_Hf": 0.74}}, "Si_O_Si_bridges": 44, "oxygens_on_one_Si": 8, "O_O_bonds": 0}, "structure_from_the_learned_potentials": {"cell_angstrom": [10.5, 10.5, 29.0], "elements": "O O Si O Si O O O O O Si Si O O O O O O O Si O O Si O O O O O Si O O O O Si O Si O Si O O Si O O O Si O O O Si O Si Si Si Si Si O O O O O O O O O Si Si Si Si O Si O Si O O O Hf O O O O O O O Hf Hf O O O O O Hf Hf O O O O O O Hf Hf O O Hf O Hf O O Hf Hf O Hf Hf O O Hf O Hf O O Hf O O O O O O Hf O Hf O O Hf O O O Hf O Hf Hf O O Hf Hf O O O Ga O Ga Ga O O Ga O O O Ga O Ga O Ga O Ga O", "tags": "11101100100001111100010011001010101110101001101101000000001100000111111121221212111222211121221111211111122112211222122221212222112211121122211211111111111111111111", "positions_angstrom": [[3.097, 3.143, 11.977], [10.254, 4.604, 9.751], [1.252, 0.668, 9.482], [2.556, 7.418, 8.92], [3.07, 1.458, 11.812], [9.321, 2.006, 13.636], [2.048, 0.667, 8.093], [3.734, 3.728, 6.16], [1.228, 9.63, 10.03], [0.396, 8.59, 7.876], [4.088, 7.032, 8.57], [5.14, 9.681, 7.041], [4.251, 5.845, 7.483], [7.87, 0.002, 15.556], [4.393, 0.467, 11.76], [7.982, 4.06, 12.58], [0.396, 7.176, 10.2], [0.954, 5.164, 11.996], [7.866, 5.01, 7.771], [4.957, 4.532, 6.844], [5.914, 10.472, 8.243], [8.323, 10.427, 9.36], [1.022, 4.642, 8.734], [4.654, 8.32, 7.78], [8.323, 1.884, 11.134], [6.304, 9.323, 10.522], [7.579, 8.41, 8.072], [7.849, 2.363, 8.51], [6.207, 2.72, 14.699], [9.134, 9.117, 5.999], [9.756, 0.177, 17.74], [1.551, 3.405, 7.822], [7.125, 4.37, 10.125], [1.189, 8.236, 9.224], [6.149, 9.372, 13.215], [10.318, 5.828, 10.84], [4.35, 8.225, 11.733], [7.139, 3.821, 8.59], [3.583, 5.675, 11.932], [9.204, 5.132, 5.628], [2.538, 4.576, 11.42], [6.347, 9.361, 5.966], [3.873, 10.435, 6.368], [2.27, 4.747, 9.823], [5.324, 9.545, 11.844], [7.524, 7.031, 5.885], [6.266, 6.111, 11.949], [2.252, 1.451, 10.443], [2.306, 0.413, 6.51], [6.686, 1.981, 13.321], [7.704, 5.474, 6.222], [7.001, 9.549, 9.066], [0.225, 5.644, 6.016], [2.143, 3.384, 6.28], [7.676, 8.526, 6.446], [5.615, 3.677, 8.061], [6.231, 4.824, 5.816], [2.024, 1.841, 5.776], [4.903, 6.57, 9.859], [10.331, 1.454, 9.416], [0.423, 7.21, 5.56], [0.58, 5.734, 7.609], [1.295, 9.807, 5.844], [1.266, 4.502, 5.451], [0.193, 8.676, 6.284], [4.798, 6.682, 11.492], [7.493, 5.149, 11.492], [8.706, 1.458, 9.62], [8.846, 6.088, 11.392], [8.121, 2.422, 12.659], [2.091, 0.923, 12.982], [1.772, 0.496, 14.491], [9.21, 6.913, 21.714], [1.887, 2.433, 17.92], [7.46, 9.666, 23.488], [5.713, 8.377, 23.108], [4.119, 2.968, 18.963], [2.215, 4.393, 21.525], [3.974, 0.062, 19.948], [3.964, 1.983, 23.547], [1.525, 5.05, 17.611], [7.4, 3.112, 19.25], [5.489, 4.107, 14.4], [9.217, 3.134, 23.113], [0.462, 0.549, 22.014], [5.718, 4.385, 21.528], [0.466, 1.983, 23.541], [5.509, 0.68, 17.861], [0.662, 0.515, 19.852], [7.573, 0.212, 19.98], [9.211, 8.378, 23.107], [9.166, 9.499, 19.177], [3.958, 9.667, 23.482], [7.462, 7.226, 23.535], [5.747, 5.412, 17.896], [3.808, 6.714, 16.604], [3.752, 5.436, 19.792], [0.196, 10.488, 14.781], [7.462, 5.794, 22.008], [3.829, 1.832, 17.261], [8.702, 5.094, 17.519], [1.126, 7.914, 16.441], [5.878, 9.837, 19.352], [0.524, 5.6, 19.845], [2.189, 9.724, 19.443], [3.959, 7.228, 23.534], [3.962, 4.423, 23.48], [2.013, 4.05, 19.335], [1.527, 3.633, 16.072], [0.458, 9.668, 23.479], [3.961, 5.796, 22.008], [7.262, 7.007, 17.758], [7.446, 5.719, 19.894], [7.466, 1.981, 23.549], [3.963, 0.549, 22.02], [0.464, 4.424, 23.476], [3.187, 8.672, 16.479], [5.716, 9.636, 21.53], [2.213, 6.916, 21.71], [5.717, 3.131, 23.115], [2.215, 1.663, 21.726], [2.833, 10.388, 17.529], [5.712, 6.91, 21.718], [2.695, 7.901, 18.506], [2.21, 9.639, 21.524], [9.215, 4.388, 21.525], [2.215, 3.135, 23.11], [5.715, 1.66, 21.733], [4.16, 5.363, 15.106], [5.244, 1.683, 15.552], [9.213, 1.664, 21.728], [7.464, 0.546, 22.021], [0.517, 8.5, 19.581], [5.047, 9.272, 15.876], [7.424, 9.042, 18.19], [2.211, 8.38, 23.104], [3.561, 3.696, 16.383], [5.727, 4.135, 19.414], [0.461, 5.798, 22.003], [7.467, 4.422, 23.483], [9.206, 9.639, 21.528], [8.91, 4.338, 19.412], [0.668, 6.982, 18.275], [0.463, 7.228, 23.53], [4.71, 6.919, 14.077], [7.017, 7.29, 15.858], [0.179, 1.629, 18.302], [0.192, 7.426, 13.64], [5.95, 8.151, 14.599], [9.196, 1.168, 15.293], [0.065, 3.14, 19.383], [2.401, 9.494, 14.755], [4.224, 6.598, 18.428], [10.346, 4.65, 15.091], [5.459, 7.888, 18.795], [2.256, 4.97, 14.535], [8.918, 4.012, 16.08], [2.2, 1.699, 15.463], [0.535, 8.636, 14.882], [9.258, 7.516, 18.198], [6.252, 0.172, 16.226], [10.109, 2.505, 16.469], [0.695, 5.737, 13.879], [7.537, 2.957, 15.629]]}, "structure_after_r2SCAN": {"cell_angstrom": [10.5, 10.5, 29.0], "elements": "O O Si O Si O O O O O Si Si O O O O O O O Si O O Si O O O O O Si O O O O Si O Si O Si O O Si O O O Si O O O Si O Si Si Si Si Si O O O O O O O O O Si Si Si Si O Si O Si O O O Hf O O O O O O O Hf Hf O O O O O Hf Hf O O O O O O Hf Hf O O Hf O Hf O O Hf Hf O Hf Hf O O Hf O Hf O O Hf O O O O O O Hf O Hf O O Hf O O O Hf O Hf Hf O O Hf Hf O O O Ga O Ga Ga O O Ga O O O Ga O Ga O Ga O Ga O", "tags": "11101100100001111100010011001010101110101001101101000000001100000111111121221212111222211121221111211111122112211222122221212222112211121122211211111111111111111111", "positions_angstrom": [[3.107, 3.213, 11.929], [10.246, 4.589, 9.737], [1.246, 0.674, 9.469], [2.556, 7.418, 8.92], [3.057, 1.544, 11.734], [9.322, 2.117, 13.641], [2.048, 0.667, 8.093], [3.734, 3.728, 6.16], [1.244, 9.639, 10.028], [0.396, 8.59, 7.876], [4.088, 7.032, 8.57], [5.14, 9.681, 7.041], [4.251, 5.845, 7.483], [7.828, 0.118, 15.399], [4.371, 0.547, 11.679], [7.996, 4.129, 12.552], [0.379, 7.185, 10.174], [0.937, 5.207, 11.946], [7.866, 5.01, 7.771], [4.957, 4.532, 6.844], [5.914, 10.472, 8.243], [8.31, 10.435, 9.38], [1.022, 4.642, 8.734], [4.654, 8.32, 7.78], [8.38, 1.931, 11.122], [6.283, 9.327, 10.5], [7.579, 8.41, 8.072], [7.849, 2.363, 8.51], [6.181, 2.833, 14.582], [9.134, 9.117, 5.999], [9.713, 0.369, 17.518], [1.551, 3.405, 7.822], [7.102, 4.38, 10.118], [1.189, 8.236, 9.224], [6.116, 9.489, 13.144], [10.294, 5.838, 10.796], [4.298, 8.31, 11.679], [7.139, 3.821, 8.59], [3.545, 5.754, 11.917], [9.204, 5.132, 5.628], [2.527, 4.642, 11.394], [6.347, 9.361, 5.966], [3.873, 10.435, 6.368], [2.272, 4.791, 9.798], [5.28, 9.62, 11.781], [7.524, 7.031, 5.885], [6.265, 6.172, 11.92], [2.227, 1.536, 10.378], [2.306, 0.413, 6.51], [6.691, 2.056, 13.238], [7.704, 5.474, 6.222], [7.001, 9.549, 9.066], [0.225, 5.644, 6.016], [2.143, 3.384, 6.28], [7.676, 8.526, 6.446], [5.615, 3.677, 8.061], [6.231, 4.824, 5.816], [2.024, 1.841, 5.776], [4.888, 6.605, 9.878], [10.323, 1.442, 9.367], [0.423, 7.21, 5.56], [0.58, 5.734, 7.609], [1.295, 9.807, 5.844], [1.266, 4.502, 5.451], [0.193, 8.676, 6.284], [4.78, 6.756, 11.522], [7.473, 5.197, 11.46], [8.71, 1.465, 9.613], [8.821, 6.13, 11.319], [8.145, 2.494, 12.629], [2.037, 1.016, 12.866], [1.743, 0.625, 14.38], [9.178, 7.073, 21.528], [1.874, 2.583, 17.785], [7.428, 9.826, 23.302], [5.681, 8.537, 22.922], [4.115, 3.14, 18.799], [2.182, 4.554, 21.338], [3.941, 0.232, 19.762], [3.932, 2.143, 23.36], [1.523, 5.205, 17.458], [7.387, 3.296, 19.046], [5.456, 4.204, 14.227], [9.184, 3.295, 22.926], [0.43, 0.71, 21.827], [5.686, 4.545, 21.341], [0.434, 2.144, 23.355], [5.489, 0.831, 17.705], [0.604, 0.677, 19.66], [7.543, 0.373, 19.788], [9.179, 8.538, 22.92], [9.129, 9.685, 18.979], [3.925, 9.828, 23.296], [7.429, 7.386, 23.348], [5.72, 5.57, 17.692], [3.774, 6.868, 16.446], [3.738, 5.604, 19.624], [0.181, 10.607, 14.689], [7.43, 5.954, 21.822], [3.811, 1.972, 17.122], [8.721, 5.271, 17.338], [1.095, 8.036, 16.275], [5.845, 9.985, 19.184], [0.489, 5.774, 19.672], [2.153, 9.892, 19.261], [3.927, 7.388, 23.348], [3.93, 4.583, 23.294], [2.004, 4.211, 19.172], [1.504, 3.787, 15.933], [0.426, 9.829, 23.292], [3.928, 5.957, 21.822], [7.248, 7.159, 17.601], [7.412, 5.879, 19.701], [7.434, 2.141, 23.363], [3.931, 0.71, 21.834], [0.432, 4.584, 23.289], [3.16, 8.816, 16.331], [5.684, 9.796, 21.343], [2.181, 7.076, 21.524], [5.684, 3.292, 22.928], [2.183, 1.824, 21.54], [2.792, 10.538, 17.357], [5.68, 7.07, 21.532], [2.67, 8.063, 18.363], [2.178, 9.8, 21.338], [9.182, 4.549, 21.338], [2.183, 3.295, 22.924], [5.683, 1.82, 21.546], [4.167, 5.467, 15.001], [5.199, 1.798, 15.41], [9.181, 1.824, 21.542], [7.432, 0.707, 21.835], [0.475, 8.689, 19.38], [5.027, 9.373, 15.76], [7.39, 9.214, 17.991], [2.179, 8.54, 22.917], [3.552, 3.825, 16.233], [5.723, 4.315, 19.232], [0.429, 5.959, 21.816], [7.435, 4.582, 23.296], [9.174, 9.799, 21.341], [8.904, 4.507, 19.228], [0.627, 7.143, 18.116], [0.43, 7.388, 23.344], [4.727, 7.004, 13.914], [7.029, 7.389, 15.695], [0.152, 1.807, 18.142], [0.171, 7.553, 13.488], [5.937, 8.249, 14.488], [9.204, 1.246, 15.29], [0.046, 3.314, 19.23], [2.39, 9.624, 14.608], [4.196, 6.76, 18.259], [10.335, 4.77, 14.936], [5.439, 8.038, 18.638], [2.256, 5.141, 14.446], [8.886, 4.158, 15.902], [2.164, 1.846, 15.324], [0.529, 8.768, 14.715], [9.222, 7.683, 18.058], [6.219, 0.289, 16.079], [10.086, 2.681, 16.366], [0.7, 5.886, 13.78], [7.469, 3.112, 15.556]]}, "run_times": ["melt and quench of 2 cells with the learned potential PET-MAD, 64 runs (164 atoms): 2,658 to 6,344 s each on 4 vCPUs (AMD EPYC, Intel Xeon).", "r²SCAN relaxation, 128 runs (164 atoms): 89 to 1,094 s each on 16 vCPUs (AMD EPYC, Intel Xeon).", "HSE06 single point, 4 runs (164 atoms): 358 to 728 s each on 16 vCPUs (AMD EPYC, Intel Xeon)."]}